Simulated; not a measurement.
{"formula": "AlSb", "space_group": "P6_3mc", "property": "point defect", "of": {"defect": "interstitial Al"}, "method": {"name": "HSE06 supercell at one k-point, with the atoms held where r²SCAN+rVV10 left them after a search in PBEsol, and corrected for its size", "program": "VASP 6.6.1, with our DFT code for the band gap and the permittivities, and pydefect 0.10.1 for the correction"}, "notes": ["Charges from +3 to −1 were calculated, in a supercell of 48 atoms whose images lie 11.2 Å apart. There, at one mean-value k-point, away from Γ, VASP relaxed 16 defect structures with PBEsol, and then, with r²SCAN+rVV10, the best at each charge that the defect held. A relaxation stops, often at its first step in the second functional, once it is predicted to gain under 4 meV more in the first or 8 meV in the second, and that gain is counted. One that runs out of steps may have up to 50 meV left. The size correction (after Kumagai and Oba) uses a static permittivity of 11.1 to 11.7 by axis.", "Each charge's spin was chosen at a k-point that splits degenerate levels, and in PBEsol unless another came close there, so a higher one may be the true one. Only the nearest neighbours are listed, so longer bonds may be left out.", "The remaining notes are on the crystal's structure and ground state.", "The gap in r²SCAN+rVV10 is typically 20 to 30% too narrow, by our tests.", "With spin–orbit coupling a gap in r²SCAN+rVV10 is usually too narrow, so it needn't be nearer the real one than the gap without."], "caution": "Some of these results are doubtful; see the notes after them.", "values": {"host_band_gap_eV": 1.64, "stable_charges": [1, 0], "transition_levels": [{"charges": "+1/0", "above_valence_band_eV": null, "below_conduction_band_eV": null}]}, "structure": {"cell": {"a": 4.339, "c": 7.156}, "sites": [["Al", "2b", "1/3", "2/3", 0], ["Sb", "2b", "1/3", "2/3", 0.3736]], "relaxed_in": "r²SCAN+rVV10", "starting_structure": "a calculated one from the Materials Project"}, "ground_state": {"method": "r²SCAN+rVV10", "program": "our DFT code", "energy_above_hull_meV_per_atom": 7, "magnetic_order": "none"}, "notes_on_the_results": {"notes": ["VASP then ran HSE06 on four of the defect's structures and on the perfect cell, with the atoms held. Those are the states that were stable in r²SCAN or might become so, and the hybrid hasn't tested any other charge. The valence-band top is the perfect cell's highest level, moved by r²SCAN's step from its k-point to the true top, and the gap of 1.6 eV is HSE06's by our DFT code. These values leave out spin–orbit coupling, which narrows the ground state's gap by 0.22 eV.", "A carrier is widely spread in the hybrid. In so small a cell its exchange with itself and the size correction then make its level too deep, so that isn't settled.", "As the Fermi level rises through the gap, the defect's charge goes from +1 to 0. (+1/0) isn't settled, and came out 1.58 eV above the valence-band top and 0.06 eV below the conduction-band bottom. No negative state was found to be stable in the gap (though the crossing (0/−1) lies only 0.19 eV inside the conduction band).", "Counting from the valence-band top, the study from r²SCAN+rVV10's energies, in the same gap, has (+1/0) at 1.47 eV.", "At a charge of +1, it has 3 Al at 2.84 to 2.87 Å and 6 Sb at 2.94 to 3.23 Å. At a charge of 0, with one unpaired electron, it has 3 Al at 2.73 to 2.83 Å and 6 Sb at 2.95 to 3.28 Å.", "At a charge of 0 a carrier has a wide orbital, which in so small a cell gains up to 0.09 eV too much by exchange with itself, so it may be bound that much less.", "The remaining notes are on the crystal's structure and ground state.", "The crystal lies 7 meV per atom above another structure of this formula, a measured one (COD 9008832) in space group F-43m."], "on_the_method": {"known_error": "This sort of defect wasn't checked systematically, but donors' levels deeper than 0.1 eV were 0.3 eV from measured ones on average, and anion vacancies' 0.5 eV."}}, "run_times": {"this_property": ["Our DFT code, r²SCAN single point, 2 runs (4 atoms): 5 s (108 k-points) and 6 s (486 k-points) on 4 vCPUs (AMD EPYC).", "Our DFT code, r²SCAN single point with band energies, 3 runs (4 atoms): from 5 s (108 k-points, bands at 23 k-points) to 9 s (196 k-points, bands at 4 k-points) on 4 vCPUs, summing to 22 s.", "Our DFT code, HSE06 single point with band energies (4 atoms, 144 k-points, bands at 1 k-point): 10 s on 16 vCPUs (AMD EPYC).", "Our DFT code, r²SCAN DFPT Γ-point phonons, permittivity and Born charges with their ground state (4 atoms, 245 k-points, 600-point k-mesh for the density and further k-points of its own for the field's response): 1.9 min on 4 vCPUs (Intel Xeon).", "pydefect, finite-size charge corrections, 22 runs: 2 to 3 s each on 4 vCPUs, summing to 52 s.", "Its runs, timed or not, include those on the perfect crystal, and the semilocal search for the defect's structures."]}}